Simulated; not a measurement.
{"formula": "MgSnO3", "space_group": "R3c", "property": "point defect", "of": {"defect": "V on Sn's site"}, "method": {"name": "HSE06 supercell at one k-point, with the atoms held where r²SCAN left them after a search in PBEsol, and corrected for its size", "program": "VASP 6.6.1, with our DFT code for the band gap and the permittivities, and pydefect 0.10.1 for the correction", "known_error": "Twelve levels of V to Ni in five semiconductors, none an oxide or halide, lay 0.2 eV too near the valence band on average and up to 0.75."}, "notes": ["Charges from +1 to −1 were calculated, in a supercell of 80 atoms whose images lie 10.5 Å apart. There, at one mean-value k-point, away from Γ, VASP relaxed 13 defect structures with PBEsol, and then, with r²SCAN, the best at each charge that the defect held. A relaxation stops, often at its first step in the second functional, once it is predicted to gain under 4 meV more in the first or 8 meV in the second, and that gain is counted. One that runs out of steps may have up to 50 meV left. The size correction (after Kumagai and Oba) uses a static permittivity of 9.7 to 12.4 by axis.", "VASP then ran HSE06 on three of the defect's structures and on the perfect cell, with the atoms held. Those are the states that were stable in r²SCAN or might become so, and the hybrid hasn't tested any other charge. The valence-band top is the perfect cell's highest level, moved by r²SCAN's step from its k-point to the true top, and the gap of 4.1 eV is HSE06's by our DFT code. These values leave out spin–orbit coupling, which hardly changes the ground state's gap.", "Only the nearest neighbours are listed, so longer bonds may be left out.", "The remaining notes are on the crystal's structure and ground state.", "The gap in r²SCAN is typically 20 to 30% too narrow, by our tests."], "caution": "Some of these results are doubtful; see the notes after them.", "structure": {"cell": {"a": 5.238, "c": 14.04}, "sites": [["Mg", "6a", 0, 0, 0], ["Sn", "6a", 0, 0, 0.2091], ["O", "18b", 0.0355, 0.3635, 0.2741]], "relaxed_in": "r²SCAN", "starting_structure": "a calculated one from the Alexandria database"}, "values": {"host_band_gap_eV": 4.14, "stable_charges": [1, 0, -1], "transition_levels": [{"charges": "+1/0", "above_valence_band_eV": 2.3, "below_conduction_band_eV": 1.85}, {"charges": "0/-1", "above_valence_band_eV": 3.27, "below_conduction_band_eV": 0.87}]}, "ground_state": {"method": "r²SCAN", "program": "our DFT code", "energy_above_hull_meV_per_atom": 6, "magnetic_order": "none"}, "notes_on_the_results": {"notes": ["As the Fermi level rises through the gap, the defect's charge goes from +1 to 0, then −1. (+1/0) lies 2.30 eV above the valence-band top and 1.85 eV below the conduction-band bottom. (0/−1) lies 3.27 eV above the valence-band top and 0.87 eV below the conduction-band bottom.", "Counting from the valence-band top, the study from r²SCAN's energies, in the same gap, has (+1/0) at 2.88 eV; (0/−1) at 3.71 eV.", "At a charge of +1, it has 6 O at 1.79 to 2.07 Å, where Sn had 6 O at 2.03 to 2.13 Å. At a charge of 0, with one unpaired electron and 91% of the atoms' spin on one V, it has 6 O at 1.82 to 2.08 Å, where Sn had 6 O at 2.03 to 2.13 Å. At a charge of −1, with two unpaired electrons and 97% of the atoms' spin on one V, it has 6 O at 2.01 to 2.11 Å, where Sn had 6 O at 2.03 to 2.13 Å.", "At a charge of +1, HSE06 leaves a force of 0.8 eV/Å, net of any in the perfect cell, on an atom, so that state might gain up to some tenths of an eV by relaxing.", "At a charge of −1 at least one starting structure didn't settle, or rearranged the whole cell, and is left out. Where V has a partly filled d or f shell, its levels are less sure, since its structures and spins are r²SCAN's, and a hybrid too can misplace such a shell.", "HSE06 often makes so wide a gap too narrow, by a few tenths of an eV or, in the widest, by over 2 eV, so levels may lie further from one edge or both than is given, and one just inside the true gap may be missed."]}, "run_times": {"this_property": ["Our DFT code, r²SCAN single point (10 atoms, 108 k-points): 7 s on 4 vCPUs (AMD EPYC).", "Our DFT code, HSE06 single point with band energies (10 atoms, 4×4×4 k-mesh, bands at 2 k-points): 19 s on 16 vCPUs (AMD EPYC).", "Our DFT code, r²SCAN single point with band energies (10 atoms, 196 k-points, bands at 4 k-points): 9 s on 4 vCPUs (AMD EPYC).", "Our DFT code, r²SCAN DFPT Γ-point phonons, permittivity and Born charges with their ground state (10 atoms, 108 k-points, further k-points of its own for the field's response): 22 s on 16 vCPUs (AMD EPYC).", "pydefect, finite-size charge corrections, 13 runs: 2 to 3 s each on 4 vCPUs, summing to 28 s.", "Its runs, timed or not, include those on the perfect crystal, and the semilocal search for the defect's structures."]}}